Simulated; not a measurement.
{"formula": "RbNa2ScBr6", "space_group": "R3", "property": "effective masses", "method": {"name": "r²SCAN+rVV10 without spin–orbit coupling or phonons, as the bare bands' conductivity masses, averaged over each edge's carriers at 300 K", "program": "The DFT code and BoltzTraP2 26.3.1"}, "notes": ["A carrier's mass is the harmonic mean over directions.", "The distance to the next band is the least at one k-point, among the states within 0.1 eV of the edge.", "A density-of-states mass gives the effective density of states at 300 K, and can lie under the conductivity mass where a band isn't parabolic.", "Coordinates of k are in the reciprocal axes of the conventional cell.", "The remaining notes are on the crystal's structure and ground state.", "The gap of a halide in r²SCAN+rVV10 is typically 25 to 35% too narrow, by our tests."], "caution": "Some of these results are doubtful; see the notes after them.", "structure": {"cell": {"a": 7.364, "c": 20.139}, "sites": [["Rb", "3a", 0, 0, 0], ["Na", "3a", 0, 0, 0.1946], ["Na", "3a", 0, 0, 0.7162], ["Sc", "3a", 0, 0, 0.5257], ["Br", "9b", 0.0299, 0.3643, 0.1193], ["Br", "9b", 0.0904, 0.7342, 0.2748]], "relaxed_in": "r²SCAN+rVV10", "starting_structure": "a calculated one from the Alexandria database"}, "values": {"electron_mass_mₑ": 20, "electron_masses_by_direction_mₑ": {"in the ab plane": 32, "along c": 12}, "electron_density_of_states_mass_mₑ": 16, "effective_density_of_conduction_states_at_300_K_per_cm3": 1.7e+21, "conduction_bottom_at": "Γ", "distance_to_the_next_conduction_band_eV": 0.01, "hole_mass_mₑ": 10, "hole_masses_by_direction_mₑ": {"in the ab plane": 9.3, "along c": 13}, "hole_density_of_states_mass_mₑ": 19, "effective_density_of_valence_states_at_300_K_per_cm3": 2.1e+21, "valence_top_at": "near k = (0, 0.36, 0.5)", "distance_to_the_next_valence_band_eV": 0.0}, "ground_state": {"method": "r²SCAN+rVV10", "program": "dft", "energy_above_hull_meV_per_atom": 47, "magnetic_order": "none"}, "notes_on_the_results": {"notes": ["With spin–orbit coupling the valence top is at Γ, so the holes' masses may differ from these."], "on_the_method": {"known_error": "We have no test on bands as narrow as its electrons' and holes', whose masses depend strongly on the functional, and whose real carriers often hop as small polarons."}}, "run_times": {"this_property": ["r²SCAN+rVV10 single point with band energies, 2 runs (10 atoms, 3×3×3 k-mesh): 8 s (bands at 1 k-point) and 16 s (bands at 35 k-points) on 4 vCPUs (Intel Xeon).", "r²SCAN+rVV10 single point with band energies, 4 runs (10 atoms, 3×3×3 k-mesh): from 13 s (bands at 75 k-points) to 30 s (bands at 320 k-points) on 16 vCPUs (Intel Xeon), summing to 94 s.", "BoltzTraP2, band interpolation and Boltzmann transport (10 atoms, 11 bands, 340 irreducible k-points): 9 s on 4 vCPUs (Intel Xeon).", "Together these used 27 vCPU-minutes."]}}